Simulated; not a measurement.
{"subject": "ZnSe with Na on 6.25% of the Zn sites (1.4×10²¹ cm⁻³)", "series": ["Dopants on 6.25% of the Zn sites of ZnSe (1.4×10²¹ cm⁻³)", "Na on Zn in ZnSe"], "host": {"name": "ZnSe", "space_group": "F-43m", "conventional_vectors_ang": {"a": [5.667, 0.0, 0.0], "b": [0.0, 5.667, 0.0], "c": [0.0, 0.0, 5.667]}, "about": "Its lattice was relaxed beforehand in our DFT code, with r²SCAN.", "conduction_edge_at": "Γ", "valence_edge_at": "Γ"}, "cell": {"about": "One neutral dopant in a periodic cell with the undoped lattice, so the dopants form an ordered array, all of them substitutional, with no pairs, clusters or compensating defects. It doesn't show whether so much can be dissolved, or how much of it would be active in a real sample. In particular, one neutral dopant can't form a negative DX centre by taking another's electron.", "formula": "Zn15Se16Na", "nearest_dopants_apart_ang": 9.8, "vectors_ang": [[-5.667, 5.667, 5.667], [5.667, -5.667, 5.667], [5.667, 5.667, -5.667]]}, "structure": {"method": "r²SCAN in VASP 6.6.1 (our patched build), on a k-mesh of 3×3×3, through Γ, with our own optimiser. PBEsol first relaxed 6 starts with no symmetry in a cell of 64 atoms: the dopant on its site, with its neighbours moved out or in, with a bond broken in either of two ways, and shaken. r²SCAN then relaxed the lowest few there, each with the symmetry that it nearly had, and the best once more with no symmetry and a bond stretched. The lowest, and up to three others that might be lower at this concentration, were then relaxed in this cell. A form with less symmetry is taken only if it's lower by about 0.03 eV. In r²SCAN, a dopant whose valence differs from the replaced atom's began with a moment, and unless one is given lost it, or was lower without it. A hybrid's own relaxation, which wasn't run, might trap a carrier that this leaves free.", "site": "Zn site, beside 4 Se", "point_group": "-43m", "keeps_the_site's_symmetry": true, "dopant's_move_ang": 0.0, "bonds_ang": ["Se 2.663", "Se 2.663", "Se 2.663", "Se 2.663"], "the_replaced_atom's_bonds_ang": ["Se 2.454", "Se 2.454", "Se 2.454", "Se 2.454"], "atoms_near_the_dopant_ang": ["Na 0.000 0.000 0.000", "Se 1.537 -1.537 -1.537", "Se -1.537 1.537 -1.537", "Se -1.537 -1.537 1.537", "Se 1.537 1.537 1.537", "Zn -0.027 -2.858 2.858", "Zn -0.027 2.858 -2.858", "Zn -2.858 -0.027 2.858", "Zn 2.858 2.858 0.027", "Zn 2.858 0.027 2.858", "Zn -2.858 2.858 -0.027", "Zn 0.026 2.858 2.858", "Zn 0.026 -2.858 -2.858", "Zn 2.858 -0.027 -2.858", "Zn 2.858 -2.858 -0.027", "Zn -2.858 0.026 -2.858", "Zn -2.858 -2.858 0.026"]}, "lattice_strain": {"method": "r²SCAN in VASP 6.6.1 (our patched build): the doped cell's stress, less the undoped cell's and corrected for the plane waves' cutoff and the forces left on its atoms, over the host's stiffness. This is the strain that would free the cell, to first order, averaged over the dopant's orientations. It includes the free carriers' own effect. The bands below are at the undoped lattice, and the gap's further change is the undoped host's under this strain, in r²SCAN.", "known_error": "Against measured lattices, for 17 dopants in Si, Ge, diamond, GaAs, GaSb and two oxides, the median error in the strain over the dopants' density was 0.25 Å³, or 9%, with every sign right, which passed our check. In those oxides, Nb's in SrTiO₃ was 1% too large, and Sn's in In₂O₃ 37% too small. It has no layered host.", "mean_linear_strain_percent": 0.57, "linear_strain_over_the_dopants'_density_ang3": 4.15, "gap's_further_change_eV": -0.073}, "bands": {"method": "Each method is a self-consistent run in VASP 6.6.1 (our patched build) on the structure above, with a Gaussian smearing of 0.08 eV and no spin–orbit coupling. Our own script unfolds its orbitals by projecting them on the host's Bloch states. A doped cell's band edge is where most of the weight of the host's edge state has gone, so the dopant's own states may lie in the gap beyond it. Where the dopant splits degenerate states, an edge or valley is the mean of those that fold onto one k-point of the cell. Changes are from the same cell with no dopant, and an edge's own shift is against the mean potential at the cores of the host's atoms beyond the dopant's neighbours. A share on an atom is that of the weight within all the atoms' spheres. Carriers count as free where over half of their orbital (or 35%, if that gives a whole number of them) lies on the host's few states nearest the edge, or nearly all on its nearest dozen, and the edge itself holds some. Two filled orbitals that share one such state evenly count as one. The plane waves reach 430 eV, with the PAW files Na_pv, Se_GW and Zn_GW. The undoped host's Fermi surface for that many carriers comes from fine k-meshes of its primitive cell, in the same method, at 0 K, and gives the rigid bands' values. The unfolded band's shift and slope at 4 pairs of k-points then give the values with the dopant, and those with the same carriers in a uniform background in its place. Those points lie away from the array's Bragg planes, on HSE06's surface for the nearest of 0.5, 1, 2 or 3 carriers in the cell. An ordered array also slows an orbital just by mixing in the host's states that it folds nearby, as a random alloy wouldn't. So the slope is divided by that which the same mixture of up to 14 of the nearest would have in the rigid bands. The Fermi level and the edges keep the array's repulsion between those states, except among nearly level ones, whose mean is taken. The optical mass is ne²/ε₀ωp², with ωp unscreened, so a measured plasma edge lies lower by about √ε∞. It has no enhancement by phonons. None of these functionals has the carriers' dynamical screening, which narrows a real doped crystal's gap, and only the hybrid has part of their exchange. The absorption edge is the lowest vertical transition that the carriers don't block, whether or not it's allowed, with no excitons or band tails. The band that holds no carriers is taken to shift as its edge does. The array folds host states near the valence edge onto each other, and the dopant's self-consistent potential mixes them. The scattering potential is the root-mean-square matrix element between those that first become nearly level, about 0.21 eV from the edge and 0.78 Å⁻¹ apart, times the cell's volume. Where a second band is nearly level at the same wavevector, the mean includes the element with it too, which may be zero by symmetry. In the Born approximation the rate of scattering between them goes as its square. It isn't a mobility, and says nothing of scattering between other states. It's left out where the dopant mixes them strongly with further levels.", "known_error": "The masses missed our check against measured plasma energies: for 10 pairs of host and dopant, HSE06's median error was 32%, and the meta-GGAs' 19 to 34%. In HSE06, Mo in In₂O₃ got no mass, and counts as a miss. P in Ge was within 1%, Sn in In₂O₃ about 10% too light, C in GaAs 45% too heavy, and Nb in SrTiO₃ 65% too light. Two labs' masses for Al in ZnO themselves differ by a factor of 1.8. The rise of the absorption edge, or of the Fermi level over the valence edge, missed our check: for 10 donors in oxides and GaN, HSE06's was always above the measured one, by a median of 0.24 eV, or 82%, and the meta-GGAs' by 0.23 to 0.29 eV. It had the right order in 39 of the 41 pairs of one lab's samples that differ by over 0.05 eV. The gap's narrowing by carriers missed our check: for Si in β-Ga₂O₃ and Zn in GaAs, HSE06 gave only about 12% of that inferred from measurements, and the meta-GGAs about 5%. In our tests on F in ZnO and Al in Si, a cutoff of 620 eV with finer grids moved the meta-GGAs' change of gap, Fermi level and mass by at most 1%. For Al in 54 atoms of Si, a finer k-mesh moved HSE06's by 3%, 1% and under 1%. The array's shape matters. For 147 dopants in two shapes of cell, scaled to one concentration, r²SCAN's change of gap differed by a median of 0.012 eV (28% of it), and for one in ten by over 0.04 eV, or more than its own size. Between two shapes of cell, for 120 donors and acceptors in r²SCAN, the dopant's effect on the Fermi level differed by a median of 0.006 eV (2% of its depth), and for one in ten by over 0.04 eV (9%). Its effect on the mass differed by under 4% of the mass for nine in ten. ", "HSE06, a screened hybrid": {"k_mesh": "2×2×2, shifted off Γ", "spin": "It was run without spin.", "outcome": "Each dopant gives 1 free hole to the host's valence band, or 1.4×10²¹ cm⁻³.", "undoped_gap_eV": 2.377, "gap_change_eV": 0.086, "conduction_edge": {"shift_eV": 0.205, "weight_kept_percent": 94, "on_the_dopant_percent": 0.5}, "valence_edge": {"shift_eV": 0.12, "weight_kept_percent": 93, "on_the_dopant_percent": 0.2}, "free_holes": {"with_the_dopant": {"fermi_level_below_the_valence_edge_eV": 0.198, "fermi_level_below_the_conduction_edge_eV": 2.661, "absorption_edge's_rise_eV": 0.476, "optical_mass_in_electron_masses": 0.808, "unscreened_plasma_energy_eV": 1.53}, "undoped_in_a_uniform_background": {"gap_change_eV": 0.0, "fermi_level_below_the_valence_edge_eV": 0.238, "absorption_edge's_rise_eV": 0.43, "optical_mass_in_electron_masses": 0.685, "unscreened_plasma_energy_eV": 1.66}, "undoped_with_rigid_bands": {"fermi_level_below_the_valence_edge_eV": 0.231, "absorption_edge's_rise_eV": 0.424, "optical_mass_in_electron_masses": 0.687, "unscreened_plasma_energy_eV": 1.66, "states_at_the_fermi_level_per_eV_cm3": 9.2e+21}}, "band_at_the_fermi_surface": {"slope_over_the_undoped_band's": 0.85, "at_each_pair_of_k_points": [0.87, 0.85, 0.84, 0.85], "with_only_the_seven_nearest_put_down_to_the_array": 0.84, "with_the_array's_own_slowing": 0.79, "weight_kept_percent": 79, "on_the_dopant_percent": 0.4, "on_the_replaced_atom_when_undoped_percent": 1.2}, "scattering_potential_for_holes_eV_ang3": 54.0}, "r²SCAN, a meta-GGA": {"k_mesh": "6×6×6, shifted off Γ", "spin": "It was started with a moment, and lost it.", "outcome": "Each dopant gives 1 free hole to the host's valence band, or 1.4×10²¹ cm⁻³.", "undoped_gap_eV": 1.85, "gap_change_eV": 0.112, "conduction_edge": {"shift_eV": 0.222, "weight_kept_percent": 93, "on_the_dopant_percent": 0.4}, "valence_edge": {"shift_eV": 0.111, "weight_kept_percent": 92, "on_the_dopant_percent": 0.2}, "free_holes": {"with_the_dopant": {"fermi_level_below_the_valence_edge_eV": 0.186, "fermi_level_below_the_conduction_edge_eV": 2.147, "absorption_edge's_rise_eV": 0.488, "optical_mass_in_electron_masses": 0.857, "unscreened_plasma_energy_eV": 1.49}, "undoped_in_a_uniform_background": {"gap_change_eV": 0.037, "fermi_level_below_the_valence_edge_eV": 0.223, "absorption_edge's_rise_eV": 0.451, "optical_mass_in_electron_masses": 0.718, "unscreened_plasma_energy_eV": 1.62}, "undoped_with_rigid_bands": {"fermi_level_below_the_valence_edge_eV": 0.225, "absorption_edge's_rise_eV": 0.415, "optical_mass_in_electron_masses": 0.71, "unscreened_plasma_energy_eV": 1.63, "states_at_the_fermi_level_per_eV_cm3": 9.5e+21}, "rigid_bands'_change_with_spin_orbit_coupling": {"fermi_level's_depth_eV": 0.102, "optical_mass_percent": 27}}, "band_at_the_fermi_surface": {"slope_over_the_undoped_band's": 0.83, "at_each_pair_of_k_points": [0.85, 0.83, 0.82, 0.83], "with_only_the_seven_nearest_put_down_to_the_array": 0.81, "with_the_array's_own_slowing": 0.77, "weight_kept_percent": 77, "on_the_dopant_percent": 0.3, "on_the_replaced_atom_when_undoped_percent": 1.4}, "scattering_potential_for_holes_eV_ang3": 52.0}, "TASK, a meta-GGA made for band gaps": {"k_mesh": "6×6×6, shifted off Γ", "spin": "It was started with a moment, and lost it.", "outcome": "Each dopant gives 1 free hole to the host's valence band, or 1.4×10²¹ cm⁻³.", "undoped_gap_eV": 2.808, "gap_change_eV": 0.122, "conduction_edge": {"shift_eV": 0.237, "weight_kept_percent": 92, "on_the_dopant_percent": 0.1}, "valence_edge": {"shift_eV": 0.115, "weight_kept_percent": 93, "on_the_dopant_percent": 0.1}, "free_holes": {"with_the_dopant": {"fermi_level_below_the_valence_edge_eV": 0.187, "fermi_level_below_the_conduction_edge_eV": 3.117, "absorption_edge's_rise_eV": 0.49, "optical_mass_in_electron_masses": 0.87, "unscreened_plasma_energy_eV": 1.48}, "undoped_in_a_uniform_background": {"gap_change_eV": 0.046, "fermi_level_below_the_valence_edge_eV": 0.226, "absorption_edge's_rise_eV": 0.454, "optical_mass_in_electron_masses": 0.717, "unscreened_plasma_energy_eV": 1.63}, "undoped_with_rigid_bands": {"fermi_level_below_the_valence_edge_eV": 0.228, "absorption_edge's_rise_eV": 0.409, "optical_mass_in_electron_masses": 0.71, "unscreened_plasma_energy_eV": 1.63, "states_at_the_fermi_level_per_eV_cm3": 9.3e+21}}, "band_at_the_fermi_surface": {"slope_over_the_undoped_band's": 0.82, "at_each_pair_of_k_points": [0.83, 0.81, 0.81, 0.81], "with_only_the_seven_nearest_put_down_to_the_array": 0.8, "with_the_array's_own_slowing": 0.76, "weight_kept_percent": 78, "on_the_dopant_percent": 0.2, "on_the_replaced_atom_when_undoped_percent": 1.5}, "scattering_potential_for_holes_eV_ang3": 52.0}, "LAK, a meta-GGA made for gaps and bonding": {"k_mesh": "6×6×6, shifted off Γ", "spin": "It was started with a moment, and lost it.", "outcome": "Each dopant gives 1 free hole to the host's valence band, or 1.4×10²¹ cm⁻³.", "undoped_gap_eV": 2.324, "gap_change_eV": 0.094, "conduction_edge": {"shift_eV": 0.211, "weight_kept_percent": 94, "on_the_dopant_percent": 0.4}, "valence_edge": {"shift_eV": 0.117, "weight_kept_percent": 93, "on_the_dopant_percent": 0.2}, "free_holes": {"with_the_dopant": {"fermi_level_below_the_valence_edge_eV": 0.183, "fermi_level_below_the_conduction_edge_eV": 2.601, "absorption_edge's_rise_eV": 0.46, "optical_mass_in_electron_masses": 0.879, "unscreened_plasma_energy_eV": 1.47}, "undoped_in_a_uniform_background": {"gap_change_eV": 0.025, "fermi_level_below_the_valence_edge_eV": 0.219, "absorption_edge's_rise_eV": 0.427, "optical_mass_in_electron_masses": 0.741, "unscreened_plasma_energy_eV": 1.6}, "undoped_with_rigid_bands": {"fermi_level_below_the_valence_edge_eV": 0.22, "absorption_edge's_rise_eV": 0.403, "optical_mass_in_electron_masses": 0.734, "unscreened_plasma_energy_eV": 1.61, "states_at_the_fermi_level_per_eV_cm3": 9.7e+21}}, "band_at_the_fermi_surface": {"slope_over_the_undoped_band's": 0.84, "at_each_pair_of_k_points": [0.85, 0.83, 0.83, 0.83], "with_only_the_seven_nearest_put_down_to_the_array": 0.82, "with_the_array's_own_slowing": 0.78, "weight_kept_percent": 78, "on_the_dopant_percent": 0.3, "on_the_replaced_atom_when_undoped_percent": 1.5}, "scattering_potential_for_holes_eV_ang3": 51.0}, "agreement": "The methods agree on the number of free carriers. At the undoped lattice the gap widens in HSE06, r²SCAN, TASK and LAK. Against the rigid bands', the optical mass rises in HSE06, r²SCAN, TASK and LAK."}, "run_times": ["PBEsol relaxation of a doped cell in VASP, 6 runs (64 atoms): 433 to 961 s each on 8 vCPUs (AMD EPYC, Intel Xeon).", "r²SCAN relaxation of a doped cell in VASP, 2 runs (64 atoms): 1,216 to 5,706 s each on 32 vCPUs (AMD EPYC).", "r²SCAN relaxation of a doped cell in VASP (32 atoms): 835 s on 8 vCPUs (AMD EPYC).", "r²SCAN bands of the doped cell in VASP (32 atoms): 550 s on 16 vCPUs (AMD EPYC).", "r²SCAN relaxation of a doped cell in VASP (32 atoms): 362 s on 16 vCPUs (AMD EPYC).", "r²SCAN stress of the doped cell in VASP (32 atoms): 1,273 s on 16 vCPUs (AMD EPYC).", "r²SCAN stress of the undoped cell in VASP (32 atoms): 493 s on 16 vCPUs (AMD EPYC).", "r²SCAN bands of the doped cell in VASP (32 atoms): 723 s on 32 vCPUs (AMD EPYC).", "r²SCAN bands of the undoped cell in VASP (32 atoms): 495 s on 32 vCPUs (AMD EPYC).", "r²SCAN bands of the undoped cell with carriers in a uniform background in VASP (32 atoms): 381 s on 32 vCPUs (AMD EPYC).", "TASK bands of the doped cell in VASP (32 atoms): 623 s on 32 vCPUs (Intel Xeon).", "TASK bands of the undoped cell in VASP (32 atoms): 371 s on 32 vCPUs (AMD EPYC).", "TASK bands of the undoped cell with carriers in a uniform background in VASP (32 atoms): 654 s on 32 vCPUs (AMD EPYC).", "LAK bands of the doped cell in VASP (32 atoms): 595 s on 32 vCPUs (Intel Xeon).", "LAK bands of the undoped cell in VASP (32 atoms): 304 s on 32 vCPUs (AMD EPYC).", "LAK bands of the undoped cell with carriers in a uniform background in VASP (32 atoms): 801 s on 32 vCPUs (Intel Xeon).", "HSE06 bands of the doped cell in VASP (32 atoms): 1,291 s on 32 vCPUs (AMD EPYC).", "HSE06 bands of the undoped cell in VASP (32 atoms): 1,383 s on 32 vCPUs (AMD EPYC).", "HSE06 bands of the undoped cell with carriers in a uniform background in VASP (32 atoms): 1,270 s on 32 vCPUs (AMD EPYC)."]}